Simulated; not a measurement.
{"material": "amorphous B₀.₅Ga₀.₅O₁.₂₉N₀.₁₄ on InGaP₂", "family": "amorphous insulators on silicon, germanium and other cubic channels", "design": {"channel": "InGaP2", "host": "Ga", "guest": "B", "share": 0.5, "nitrogen": 0.1}, "what": "one periodic stack of amorphous B₀.₅Ga₀.₅O₁.₂₉N₀.₁₄ and InGaP₂(001), with two interfaces", "formula": "Ga58In24B34N10O99P40", "method": "A stack is periodic, with two abrupt interfaces on InGaP₂(001), and has no native oxide, interlayer, hydrogen or fixed charge. Both of the channel's faces end in Ga and In. The insulator has just enough extra anions to take the electrons of the faces' cut bonds. The channel is an unstrained, ordered cell of eight atoms, and not a random alloy. The insulator was melted and quenched between the faces by the learned potential PET-MAD, with every mass set to 25 u, under restraints that keep the channel whole, its back bonds free of anions, the anions apart and the film unpolarised. Then r²SCAN relaxed it for up to about eight steps at one k-point, with the channel's inner planes held, and lined up the two sides by the potentials at their atoms. The insulator's edges are medians over 6 cells of the glass alone, which PET-MAD quenched and r²SCAN relaxed. They are from PBE0 with 1/ε∞ of exact exchange, in one snapshot of PET-MAD's zero-point and 300 K vibrations. The channel's edges are HSE06's at r²SCAN's lattice, with the valence edge raised as spin–orbit coupling raises r²SCAN's. The code is our DFT code, but for the channel's lattice and spin–orbit shift and the glass's ε∞, which are VASP's.", "check_against_measurements": {"summary": "This method failed its check, against internal photoemission from one group on 12 channels and photoemission from seven groups on silicon. Between channels, a change in the insulator's conduction edge over the channel's valence edge was 0.68 eV off (root mean square), where 0.5 was allowed and predicting no change gives 0.70. A change of insulator was 0.69 eV off for electrons, against 0.64, and 0.87 for holes, against 0.92. Without silica, both were about twice as far off as predicting no change. Against internal photoemission, the conduction edges of insulators other than silica lay 0.5 eV too low on silicon, on average, and 0.5 eV too high on germanium. Barriers for holes were 0.7 eV too high on average, and Al₂O₃'s and HfO₂'s on silicon 0.9 to 2.3 eV too high. Nine of the alloy channels weren't compared, SiGe among them. The channel's gap, which the barrier for electrons subtracts, is unchecked, as are the density, the permittivity and the bonds.", "properties": {}}, "caveats": ["The potential feels no long-range field, and it sets where the ions near the interface end up, and so the interface's dipole. Melting eight pairs again in r²SCAN moved their mean barriers by up to 0.7 eV, and the standard errors leave that out.", "A stack has a gap if r²SCAN gives it over 0.3 eV at its one k-point. The others are averaged in, and the mean is unsound if they are the majority.", "By our own rule, a cell is partly crystallised if its cations' strongest Bragg peak is over half a perfect crystal's. Glassy ones have 0.15 to 0.4 of it, and some lie between.", "The hybrid's gaps of these glasses can miss those of real films by about 2 eV either way. Silica's is 9.9 eV against a measured 8.9 (Afanas'ev and Stesmans, 2000)."], "this_stack": {"electron_barrier_ev": 2.045, "hole_barrier_ev": 2.532, "r2scan_gap_at_one_k_point_ev": 1.655}, "mean_of_all_stacks": {"electron_barrier_ev": 1.923, "hole_barrier_ev": 2.654, "percent_with_a_gap": 90.0}, "partly_crystallised": false, "strongest_bragg_peak_of_the_cations": 0.145, "mean_atom_of_the_channel_faces": {"bonds_to_insulator_anions": 2.375, "bonds_to_insulator_cations": 0.188, "bonds_along_the_face": 0.0, "share_with_under_four_bonds": 0.0}, "largest_force_left_ev_angstrom": 0.373, "quench_ps": 14.7, "structure_from_learned_potential": {"lattice_angstrom": [[11.355, 0.0, 0.0], [0.0, 11.355, 0.0], [0.0, 0.0, 34.753]], "sites_fractional": [["Ga", 0.0188, 0.012, 0.4083], ["In", 0.2347, 0.2325, 0.4042], ["Ga", 0.9763, 0.4682, 0.406], ["In", 0.287, 0.7822, 0.419], ["Ga", 0.5108, 0.9986, 0.4002], ["In", 0.7327, 0.2522, 0.4082], ["Ga", 0.5158, 0.5174, 0.4016], ["In", 0.7524, 0.7508, 0.4174], ["P", 0.1148, 0.3728, 0.3659], ["P", 0.3883, 0.1261, 0.3649], ["P", 0.1302, 0.8727, 0.3706], ["P", 0.3885, 0.644, 0.3683], ["P", 0.6124, 0.3747, 0.3637], ["P", 0.8866, 0.1284, 0.3705], ["P", 0.63, 0.8673, 0.3671], ["P", 0.8893, 0.6291, 0.3718], ["Ga", 0.9976, 0.248, 0.3263], ["In", 0.2504, 0.998, 0.3259], ["Ga", 0.0063, 0.7504, 0.3292], ["In", 0.2555, 0.5085, 0.3283], ["Ga", 0.5003, 0.2508, 0.3247], ["In", 0.757, 0.0033, 0.3274], ["Ga", 0.5045, 0.7537, 0.3259], ["In", 0.7557, 0.5067, 0.3278], ["P", 0.1144, 0.125, 0.2859], ["P", 0.3856, 0.375, 0.2859], ["P", 0.1144, 0.625, 0.2859], ["P", 0.3856, 0.875, 0.2859], ["P", 0.6144, 0.125, 0.2859], ["P", 0.8856, 0.375, 0.2859], ["P", 0.6144, 0.625, 0.2859], ["P", 0.8856, 0.875, 0.2859], ["Ga", 0.0, 0.0, 0.245], ["In", 0.25, 0.25, 0.245], ["Ga", 0.0, 0.5, 0.245], ["In", 0.25, 0.75, 0.245], ["Ga", 0.5, 0.0, 0.245], ["In", 0.75, 0.25, 0.245], ["Ga", 0.5, 0.5, 0.245], ["In", 0.75, 0.75, 0.245], ["P", 0.1144, 0.375, 0.2042], ["P", 0.3856, 0.125, 0.2042], ["P", 0.1144, 0.875, 0.2042], ["P", 0.3856, 0.625, 0.2042], ["P", 0.6144, 0.375, 0.2042], ["P", 0.8856, 0.125, 0.2042], ["P", 0.6144, 0.875, 0.2042], ["P", 0.8856, 0.625, 0.2042], ["Ga", 0.0, 0.25, 0.1634], ["In", 0.25, 0.0, 0.1634], ["Ga", 0.0, 0.75, 0.1634], ["In", 0.25, 0.5, 0.1634], ["Ga", 0.5, 0.25, 0.1634], ["In", 0.75, 0.0, 0.1634], ["Ga", 0.5, 0.75, 0.1634], ["In", 0.75, 0.5, 0.1634], ["P", 0.1144, 0.125, 0.1225], ["P", 0.3856, 0.375, 0.1225], ["P", 0.1144, 0.625, 0.1225], ["P", 0.3856, 0.875, 0.1225], ["P", 0.6144, 0.125, 0.1225], ["P", 0.8856, 0.375, 0.1225], ["P", 0.6144, 0.625, 0.1225], ["P", 0.8856, 0.875, 0.1225], ["Ga", 0.9999, 0.0014, 0.0866], ["In", 0.257, 0.2463, 0.0795], ["Ga", 0.0017, 0.4968, 0.0851], ["In", 0.256, 0.7473, 0.0816], ["Ga", 0.4983, 0.0024, 0.0808], ["In", 0.7476, 0.2532, 0.0796], ["Ga", 0.5026, 0.4977, 0.0816], ["In", 0.7499, 0.7503, 0.082], ["P", 0.1153, 0.3831, 0.0436], ["P", 0.3903, 0.1185, 0.0336], ["P", 0.1125, 0.8838, 0.0466], ["P", 0.392, 0.6198, 0.0393], ["P", 0.616, 0.384, 0.0372], ["P", 0.895, 0.1192, 0.0454], ["P", 0.6257, 0.889, 0.0411], ["P", 0.8831, 0.6103, 0.0453], ["Ga", 0.0049, 0.2483, 0.0069], ["In", 0.2083, 0.0175, 0.9991], ["Ga", 0.986, 0.7567, 0.0144], ["In", 0.2296, 0.5215, 0.0001], ["Ga", 0.5199, 0.2488, 0.9939], ["In", 0.7776, 0.0008, 0.9991], ["Ga", 0.5366, 0.7347, 0.0078], ["In", 0.7644, 0.5008, 0.9938], ["O", 0.7529, 0.3731, 0.8719], ["O", 0.5463, 0.7739, 0.8405], ["N", 0.13, 0.1761, 0.9743], ["O", 0.125, 0.5843, 0.5284], ["B", 0.0349, 0.551, 0.5501], ["O", 0.5756, 0.2723, 0.4641], ["N", 0.7146, 0.5666, 0.8422], ["O", 0.1561, 0.9659, 0.5823], ["O", 0.4199, 0.4663, 0.4393], ["Ga", 0.4282, 0.3409, 0.4708], ["N", 0.5688, 0.4892, 0.8863], ["O", 0.2655, 0.6524, 0.9455], ["O", 0.4669, 0.8582, 0.5268], ["B", 0.9055, 0.0796, 0.6563], ["O", 0.9472, 0.2528, 0.5083], ["Ga", 0.1169, 0.6056, 0.477], ["Ga", 0.1491, 0.477, 0.6682], ["O", 0.6706, 0.31, 0.7087], ["B", 0.6856, 0.4716, 0.8675], ["Ga", 0.5523, 0.6101, 0.8486], ["B", 0.4387, 0.765, 0.5491], ["Ga", 0.4751, 0.8754, 0.7125], ["O", 0.0096, 0.7059, 0.4552], ["B", 0.7482, 0.6539, 0.8161], ["Ga", 0.8407, 0.8002, 0.8748], ["B", 0.2755, 0.3823, 0.6101], ["B", 0.5617, 0.3343, 0.6958], ["Ga", 0.0819, 0.8431, 0.9094], ["O", 0.6575, 0.6637, 0.9808], ["Ga", 0.6708, 0.5676, 0.4762], ["Ga", 0.3847, 0.0834, 0.6513], ["B", 0.9856, 0.3582, 0.7231], ["Ga", 0.2632, 0.2761, 0.9509], ["O", 0.5417, 0.5998, 0.502], ["N", 0.3025, 0.4321, 0.8834], ["Ga", 0.7705, 0.6511, 0.7322], ["Ga", 0.2229, 0.294, 0.8624], ["Ga", 0.4534, 0.3994, 0.9089], ["Ga", 0.3179, 0.4898, 0.8307], ["Ga", 0.3135, 0.6491, 0.6914], ["Ga", 0.6471, 0.8409, 0.7963], ["B", 0.0226, 0.6835, 0.6068], ["O", 0.6353, 0.0169, 0.5811], ["O", 0.9432, 0.4864, 0.532], ["B", 0.204, 0.5956, 0.7644], ["B", 0.6637, 0.9954, 0.7443], ["B", 0.715, 0.7954, 0.4952], ["O", 0.8635, 0.8288, 0.9871], ["Ga", 0.6531, 0.8572, 0.575], ["O", 0.6174, 0.1023, 0.4282], ["O", 0.3086, 0.6389, 0.7482], ["O", 0.6865, 0.6766, 0.781], ["O", 0.9516, 0.7023, 0.6367], ["O", 0.2321, 0.6368, 0.8612], ["O", 0.7624, 0.5259, 0.5659], ["O", 0.5344, 0.4299, 0.6732], ["B", 0.1672, 0.9063, 0.4998], ["O", 0.8509, 0.5885, 0.9446], ["Ga", 0.7101, 0.8868, 0.6652], ["Ga", 0.7785, 0.7383, 0.9514], ["B", 0.7662, 0.3841, 0.7158], ["Ga", 0.9258, 0.3832, 0.4807], ["O", 0.3281, 0.9407, 0.6235], ["B", 0.7244, 0.2837, 0.8969], ["O", 0.1044, 0.6453, 0.7535], ["O", 0.2266, 0.1124, 0.626], ["Ga", 0.3952, 0.7218, 0.7869], ["O", 0.205, 0.5031, 0.7909], ["Ga", 0.471, 0.1345, 0.733], ["Ga", 0.5941, 0.8821, 0.8765], ["O", 0.6272, 0.9462, 0.7087], ["O", 0.0384, 0.545, 0.9138], ["O", 0.3334, 0.481, 0.6853], ["O", 0.2712, 0.4007, 0.5715], ["O", 0.1203, 0.115, 0.4348], ["O", 0.1304, 0.8748, 0.4625], ["Ga", 0.0957, 0.2261, 0.6165], ["B", 0.1906, 0.7297, 0.9627], ["B", 0.334, 0.2307, 0.7927], ["Ga", 0.7973, 0.6688, 0.6402], ["N", 0.4279, 0.3023, 0.9525], ["Ga", 0.774, 0.0858, 0.8491], ["O", 0.018, 0.576, 0.5879], ["B", 0.7109, 0.4732, 0.5989], ["O", 0.2209, 0.1913, 0.9031], ["Ga", 0.3836, 0.5932, 0.4983], ["B", 0.9521, 0.619, 0.9217], ["O", 0.448, 0.3037, 0.5509], ["B", 0.0358, 0.2322, 0.5351], ["Ga", 0.5035, 0.9261, 0.4825], ["N", 0.9465, 0.7458, 0.9115], ["Ga", 0.0755, 0.1471, 0.923], ["O", 0.6988, 0.1742, 0.8856], ["O", 0.2794, 0.7853, 0.8148], ["O", 0.513, 0.0849, 0.4881], ["O", 0.6504, 0.8624, 0.4698], ["O", 0.393, 0.3873, 0.6262], ["Ga", 0.4419, 0.8205, 0.631], ["O", 0.4382, 0.8243, 0.9727], ["O", 0.0473, 0.4716, 0.4554], ["B", 0.8945, 0.0011, 0.9158], ["O", 0.9105, 0.6947, 0.7503], ["O", 0.0637, 0.3084, 0.8396], ["B", 0.7565, 0.2571, 0.9679], ["O", 0.8921, 0.1794, 0.8291], ["O", 0.8045, 0.7597, 0.8267], ["O", 0.3542, 0.1467, 0.7701], ["O", 0.9894, 0.1497, 0.6508], ["O", 0.557, 0.9435, 0.6398], ["O", 0.1495, 0.2154, 0.5233], ["O", 0.7252, 0.5315, 0.6322], ["O", 0.7286, 0.8072, 0.5331], ["B", 0.4514, 0.8706, 0.9403], ["O", 0.7189, 0.316, 0.9357], ["O", 0.6546, 0.3698, 0.5955], ["O", 0.9624, 0.5304, 0.7901], ["O", 0.8236, 0.0092, 0.6642], ["O", 0.1157, 0.8434, 0.5291], ["O", 0.1722, 0.8415, 0.8682], ["O", 0.6023, 0.0887, 0.7577], ["B", 0.4182, 0.4329, 0.6633], ["N", 0.5087, 0.145, 0.6232], ["O", 0.4672, 0.2624, 0.7035], ["O", 0.4951, 0.8297, 0.7647], ["O", 0.42, 0.9079, 0.4357], ["O", 0.659, 0.9721, 0.8388], ["O", 0.7741, 0.4582, 0.4994], ["O", 0.2683, 0.6567, 0.4646], ["O", 0.3605, 0.6797, 0.5432], ["Ga", 0.2038, 0.135, 0.4828], ["O", 0.3964, 0.0232, 0.7014], ["O", 0.7347, 0.8079, 0.6182], ["O", 0.9367, 0.8954, 0.4371], ["O", 0.4689, 0.9224, 0.9086], ["B", 0.1231, 0.8565, 0.5683], ["O", 0.679, 0.1803, 0.9861], ["O", 0.9665, 0.212, 0.8921], ["O", 0.314, 0.2312, 0.4581], ["O", 0.7434, 0.7363, 0.6876], ["O", 0.0091, 0.2276, 0.5734], ["O", 0.87, 0.3237, 0.7192], ["O", 0.095, 0.7725, 0.5935], ["O", 0.7484, 0.4987, 0.7226], ["O", 0.3486, 0.4303, 0.5092], ["Ga", 0.2004, 0.5436, 0.9081], ["B", 0.9889, 0.6203, 0.7648], ["O", 0.6498, 0.5841, 0.4238], ["O", 0.8599, 0.3031, 0.9838], ["O", 0.8198, 0.0354, 0.9426], ["O", 0.7738, 0.7019, 0.4767], ["O", 0.5038, 0.7706, 0.5851], ["B", 0.0205, 0.8221, 0.4525], ["O", 0.4398, 0.5796, 0.812], ["O", 0.018, 0.9921, 0.9228], ["B", 0.2321, 0.0015, 0.6092], ["O", 0.195, 0.4224, 0.9527], ["B", 0.9695, 0.2319, 0.853], ["O", 0.8646, 0.3662, 0.4304], ["B", 0.8207, 0.4914, 0.535], ["B", 0.5707, 0.0402, 0.6125], ["Ga", 0.5214, 0.2876, 0.5975], ["O", 0.703, 0.803, 0.9078], ["B", 0.2271, 0.7527, 0.8482], ["O", 0.1819, 0.8479, 0.954], ["B", 0.5678, 0.151, 0.462], ["O", 0.2465, 0.9927, 0.5031], ["O", 0.0307, 0.4427, 0.7002], ["Ga", 0.0599, 0.4045, 0.7929], ["N", 0.4295, 0.757, 0.6795], ["O", 0.8633, 0.9677, 0.8784], ["B", 0.3574, 0.3769, 0.5452], ["O", 0.0503, 0.3084, 0.7528], ["N", 0.1766, 0.358, 0.6332], ["N", 0.3154, 0.3119, 0.8188], ["O", 0.1773, 0.633, 0.6661], ["O", 0.1147, 0.6788, 0.9895], ["O", 0.7402, 0.9336, 0.7661]]}, "structure_after_r2scan": {"lattice_angstrom": [[11.355, 0.0, 0.0], [0.0, 11.355, 0.0], [0.0, 0.0, 34.753]], "sites_fractional": [["Ga", 0.0255, 0.0226, 0.411], ["In", 0.2642, 0.2597, 0.4121], ["Ga", 0.9697, 0.464, 0.4042], ["In", 0.2797, 0.7845, 0.4188], ["Ga", 0.5055, 0.0015, 0.3979], ["In", 0.7255, 0.2472, 0.409], ["Ga", 0.495, 0.4949, 0.4002], ["In", 0.7239, 0.7289, 0.4169], ["P", 0.1163, 0.3665, 0.3681], ["P", 0.3831, 0.1317, 0.365], ["P", 0.1252, 0.8745, 0.3712], ["P", 0.3823, 0.6399, 0.369], ["P", 0.6119, 0.3694, 0.3622], ["P", 0.8861, 0.1292, 0.3716], ["P", 0.6241, 0.8641, 0.3663], ["P", 0.882, 0.6286, 0.3724], ["Ga", 0.9984, 0.247, 0.3274], ["In", 0.2489, 0.9983, 0.327], ["Ga", 0.0033, 0.7508, 0.3299], ["In", 0.2496, 0.504, 0.329], ["Ga", 0.4981, 0.2476, 0.324], ["In", 0.7571, 0.0017, 0.3284], ["Ga", 0.4997, 0.7495, 0.326], ["In", 0.7538, 0.5044, 0.3276], ["P", 0.1144, 0.125, 0.2859], ["P", 0.3856, 0.375, 0.2859], ["P", 0.1144, 0.625, 0.2859], ["P", 0.3856, 0.875, 0.2859], ["P", 0.6144, 0.125, 0.2859], ["P", 0.8856, 0.375, 0.2859], ["P", 0.6144, 0.625, 0.2859], ["P", 0.8856, 0.875, 0.2859], ["Ga", 0.0, 0.0, 0.245], ["In", 0.25, 0.25, 0.245], ["Ga", 0.0, 0.5, 0.245], ["In", 0.25, 0.75, 0.245], ["Ga", 0.5, 0.0, 0.245], ["In", 0.75, 0.25, 0.245], ["Ga", 0.5, 0.5, 0.245], ["In", 0.75, 0.75, 0.245], ["P", 0.1144, 0.375, 0.2042], ["P", 0.3856, 0.125, 0.2042], ["P", 0.1144, 0.875, 0.2042], ["P", 0.3856, 0.625, 0.2042], ["P", 0.6144, 0.375, 0.2042], ["P", 0.8856, 0.125, 0.2042], ["P", 0.6144, 0.875, 0.2042], ["P", 0.8856, 0.625, 0.2042], ["Ga", 0.0, 0.25, 0.1634], ["In", 0.25, 0.0, 0.1634], ["Ga", 0.0, 0.75, 0.1634], ["In", 0.25, 0.5, 0.1634], ["Ga", 0.5, 0.25, 0.1634], ["In", 0.75, 0.0, 0.1634], ["Ga", 0.5, 0.75, 0.1634], ["In", 0.75, 0.5, 0.1634], ["P", 0.1144, 0.125, 0.1225], ["P", 0.3856, 0.375, 0.1225], ["P", 0.1144, 0.625, 0.1225], ["P", 0.3856, 0.875, 0.1225], ["P", 0.6144, 0.125, 0.1225], ["P", 0.8856, 0.375, 0.1225], ["P", 0.6144, 0.625, 0.1225], ["P", 0.8856, 0.875, 0.1225], ["Ga", 0.9985, 0.002, 0.0864], ["In", 0.2553, 0.2476, 0.0791], ["Ga", 0.9973, 0.4993, 0.0838], ["In", 0.2526, 0.7503, 0.0812], ["Ga", 0.4966, 0.0046, 0.0801], ["In", 0.7448, 0.2568, 0.0794], ["Ga", 0.4996, 0.5004, 0.0811], ["In", 0.7488, 0.751, 0.0813], ["P", 0.1122, 0.3831, 0.0427], ["P", 0.3881, 0.1228, 0.0322], ["P", 0.108, 0.8847, 0.0452], ["P", 0.3877, 0.6238, 0.0381], ["P", 0.613, 0.3895, 0.036], ["P", 0.8929, 0.1204, 0.0452], ["P", 0.6247, 0.8922, 0.0406], ["P", 0.8751, 0.6086, 0.0421], ["Ga", 0.0073, 0.243, 0.0055], ["In", 0.2076, 0.0195, 0.9983], ["Ga", 0.9783, 0.7588, 0.0126], ["In", 0.2224, 0.5259, 0.9994], ["Ga", 0.5145, 0.2587, 0.9911], ["In", 0.7739, 0.0064, 0.9977], ["Ga", 0.5285, 0.7446, 0.0064], ["In", 0.741, 0.5183, 0.9876], ["O", 0.7442, 0.418, 0.8813], ["O", 0.5324, 0.7955, 0.8351], ["N", 0.1315, 0.1762, 0.9721], ["O", 0.1159, 0.6016, 0.5257], ["B", 0.0301, 0.5601, 0.5477], ["O", 0.5761, 0.2657, 0.468], ["N", 0.6886, 0.5823, 0.8387], ["O", 0.1094, 0.9682, 0.5884], ["O", 0.3946, 0.4009, 0.4277], ["Ga", 0.4312, 0.3469, 0.4792], ["N", 0.5445, 0.5138, 0.8846], ["O", 0.2571, 0.6623, 0.9418], ["O", 0.4494, 0.7933, 0.5069], ["B", 0.875, 0.0895, 0.6556], ["O", 0.9448, 0.2499, 0.5044], ["Ga", 0.1039, 0.6078, 0.4739], ["Ga", 0.0818, 0.4855, 0.6611], ["O", 0.6274, 0.3044, 0.7082], ["B", 0.6663, 0.502, 0.8693], ["Ga", 0.5273, 0.6268, 0.844], ["B", 0.4319, 0.7542, 0.5436], ["Ga", 0.435, 0.8811, 0.7049], ["O", 0.9973, 0.7119, 0.4534], ["B", 0.7342, 0.666, 0.8131], ["Ga", 0.8318, 0.8148, 0.8691], ["B", 0.2405, 0.3932, 0.6059], ["B", 0.5317, 0.3129, 0.6854], ["Ga", 0.0717, 0.8537, 0.9081], ["O", 0.644, 0.6787, 0.9754], ["Ga", 0.6504, 0.5399, 0.4773], ["Ga", 0.3625, 0.1074, 0.6465], ["B", 0.934, 0.3779, 0.72], ["Ga", 0.2554, 0.2822, 0.949], ["O", 0.501, 0.512, 0.493], ["N", 0.2855, 0.445, 0.8806], ["Ga", 0.7297, 0.6512, 0.7262], ["Ga", 0.2029, 0.3093, 0.8601], ["Ga", 0.4349, 0.417, 0.9072], ["Ga", 0.2871, 0.511, 0.8288], ["Ga", 0.2918, 0.646, 0.6824], ["Ga", 0.5977, 0.8286, 0.7864], ["B", 0.976, 0.6803, 0.6043], ["O", 0.6234, 0.0361, 0.5762], ["O", 0.9396, 0.4935, 0.5292], ["B", 0.1676, 0.5948, 0.7572], ["B", 0.6088, 0.0035, 0.7435], ["B", 0.6997, 0.7838, 0.4936], ["O", 0.8571, 0.8319, 0.9851], ["Ga", 0.6456, 0.8788, 0.5719], ["O", 0.6081, 0.1018, 0.4281], ["O", 0.2714, 0.638, 0.7407], ["O", 0.6674, 0.6816, 0.7771], ["O", 0.9033, 0.6627, 0.6344], ["O", 0.2122, 0.6484, 0.8583], ["O", 0.7651, 0.5327, 0.5656], ["O", 0.5241, 0.39, 0.6553], ["B", 0.1595, 0.9027, 0.5034], ["O", 0.8384, 0.6029, 0.9404], ["Ga", 0.6763, 0.901, 0.6631], ["Ga", 0.7707, 0.755, 0.9464], ["B", 0.7128, 0.3908, 0.7163], ["Ga", 0.9179, 0.3822, 0.4792], ["O", 0.3064, 0.9584, 0.6151], ["B", 0.7204, 0.3298, 0.9065], ["O", 0.0665, 0.6255, 0.7408], ["O", 0.1995, 0.1238, 0.6243], ["Ga", 0.3506, 0.7217, 0.7793], ["O", 0.1684, 0.5227, 0.7895], ["Ga", 0.4149, 0.1366, 0.7288], ["Ga", 0.5843, 0.9006, 0.8732], ["O", 0.5865, 0.9569, 0.706], ["O", 0.0248, 0.5556, 0.9106], ["O", 0.3626, 0.5019, 0.6785], ["O", 0.2225, 0.3947, 0.5671], ["O", 0.1339, 0.1186, 0.4356], ["O", 0.1323, 0.8659, 0.4658], ["Ga", 0.0695, 0.2335, 0.6156], ["B", 0.1825, 0.7359, 0.9606], ["B", 0.2884, 0.2577, 0.7858], ["Ga", 0.7455, 0.676, 0.6359], ["N", 0.4195, 0.3119, 0.9495], ["Ga", 0.754, 0.1204, 0.8581], ["O", 0.0188, 0.5804, 0.586], ["B", 0.6675, 0.4955, 0.5882], ["O", 0.2098, 0.2044, 0.8999], ["Ga", 0.3554, 0.5892, 0.5007], ["B", 0.9393, 0.6316, 0.918], ["O", 0.4037, 0.3152, 0.5404], ["B", 0.0243, 0.2271, 0.5339], ["Ga", 0.5008, 0.9169, 0.4784], ["N", 0.9351, 0.7583, 0.9073], ["Ga", 0.068, 0.1536, 0.9214], ["O", 0.7061, 0.2169, 0.8982], ["O", 0.2418, 0.7913, 0.8085], ["O", 0.52, 0.0704, 0.4902], ["O", 0.65, 0.8525, 0.4651], ["O", 0.3623, 0.4067, 0.6157], ["Ga", 0.416, 0.8405, 0.6232], ["O", 0.4262, 0.8366, 0.9731], ["O", 0.0369, 0.4725, 0.4537], ["B", 0.8813, 0.003, 0.9134], ["O", 0.8777, 0.6904, 0.7365], ["O", 0.0399, 0.331, 0.8378], ["B", 0.7546, 0.2639, 0.9693], ["O", 0.8602, 0.2137, 0.8317], ["O", 0.7988, 0.765, 0.8217], ["O", 0.2914, 0.1829, 0.7588], ["O", 0.9582, 0.1593, 0.6492], ["O", 0.5336, 0.9622, 0.6339], ["O", 0.1372, 0.1952, 0.5257], ["O", 0.6437, 0.5665, 0.6185], ["O", 0.708, 0.8081, 0.5311], ["B", 0.4361, 0.8668, 0.9384], ["O", 0.709, 0.3606, 0.9466], ["O", 0.6117, 0.3965, 0.5773], ["O", 0.9226, 0.55, 0.7863], ["O", 0.7916, 0.0214, 0.6641], ["O", 0.0917, 0.8513, 0.5318], ["O", 0.1612, 0.8544, 0.8664], ["O", 0.5376, 0.0892, 0.7569], ["B", 0.4133, 0.4393, 0.6515], ["N", 0.4775, 0.1587, 0.6119], ["O", 0.4334, 0.2417, 0.6901], ["O", 0.4546, 0.822, 0.7561], ["O", 0.4156, 0.9088, 0.4325], ["O", 0.6285, 0.0285, 0.8482], ["O", 0.7661, 0.4464, 0.5011], ["O", 0.2599, 0.6495, 0.4615], ["O", 0.3679, 0.656, 0.5486], ["Ga", 0.207, 0.1259, 0.4852], ["O", 0.3542, 0.0254, 0.6947], ["O", 0.7166, 0.8269, 0.6157], ["O", 0.9426, 0.9114, 0.4402], ["O", 0.4499, 0.9058, 0.905], ["B", 0.0719, 0.8666, 0.5704], ["O", 0.6731, 0.1854, 0.9833], ["O", 0.9607, 0.2238, 0.8913], ["O", 0.3266, 0.2181, 0.4666], ["O", 0.695, 0.7441, 0.6833], ["O", 0.9876, 0.2342, 0.5714], ["O", 0.819, 0.3468, 0.7282], ["O", 0.0061, 0.7911, 0.5914], ["O", 0.6827, 0.5051, 0.7138], ["O", 0.2883, 0.4365, 0.5032], ["Ga", 0.1858, 0.5517, 0.9075], ["B", 0.9518, 0.6211, 0.7556], ["O", 0.6229, 0.5675, 0.4256], ["O", 0.8713, 0.2738, 0.9761], ["O", 0.7974, 0.0185, 0.939], ["O", 0.7442, 0.6777, 0.479], ["O", 0.4843, 0.8116, 0.5751], ["B", 0.0175, 0.8283, 0.4538], ["O", 0.4121, 0.5953, 0.8079], ["O", 0.004, 0.0014, 0.9221], ["B", 0.2014, 0.012, 0.6077], ["O", 0.187, 0.43, 0.9512], ["B", 0.9494, 0.2547, 0.8535], ["O", 0.8528, 0.3694, 0.4293], ["B", 0.8181, 0.4911, 0.5344], ["B", 0.5482, 0.0578, 0.6055], ["Ga", 0.4874, 0.3043, 0.5874], ["O", 0.6933, 0.8095, 0.9012], ["B", 0.2045, 0.7637, 0.8447], ["O", 0.1709, 0.8548, 0.9525], ["B", 0.5647, 0.1459, 0.4641], ["O", 0.2452, 0.9823, 0.5075], ["O", 0.9544, 0.4335, 0.686], ["Ga", 0.0229, 0.4248, 0.7918], ["N", 0.3945, 0.768, 0.6698], ["O", 0.856, 0.9831, 0.8744], ["B", 0.3021, 0.3804, 0.538], ["O", 0.0218, 0.3514, 0.7461], ["N", 0.1503, 0.3671, 0.6326], ["N", 0.2854, 0.3318, 0.8145], ["O", 0.1499, 0.626, 0.6609], ["O", 0.1087, 0.6823, 0.9873], ["O", 0.6848, 0.9444, 0.7666]]}, "definitions": "The barrier for holes is the channel's valence edge less the insulator's, and that for electrons is the insulator's conduction edge less the channel's. By our own rule, the glass's valence edge passes over one filled level for every 20 anions, which in oxides usually puts it 0.2 to 0.7 eV under the highest, and with nitrogen can put it further. Its conduction edge passes over up to as many empty levels that are spread over fewer than ten atoms.", "run_times": ["r²SCAN and HSE06 on the channel's crystal in our DFT code (8 atoms): 85 s on 16 vCPUs (Intel Xeon).", "melt, quench and vibrations of the glass with PET-MAD, 6 runs (131 atoms): 3,171 to 3,318 s each on 4 vCPUs (AMD EPYC).", "r²SCAN relaxation of the glass in our DFT code, 6 runs (131 atoms): 313 to 1,326 s each on 16 vCPUs (Intel Xeon).", "levels of the glass in our DFT code, once with HSE06 and twice with dielectric-dependent PBE0, 6 runs (131 atoms): 345 to 1,066 s each on 16 vCPUs (AMD EPYC, Intel Xeon).", "melt and quench of the insulator on the channel with PET-MAD, 10 runs (265 atoms): 756 to 1,950 s each on 16 vCPUs (AMD EPYC, Intel Xeon).", "r²SCAN relaxation of the stack in our DFT code, 10 runs (265 atoms): 202 to 1,606 s each on 16 vCPUs (AMD EPYC, Intel Xeon)."]}